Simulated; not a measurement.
{"formula": "Ti4Ni2O", "space_group": "Fd-3m", "property": "surface energy and work function", "of": {"face": "(1 1 1)", "terminations": ["3 Ti, with TiO3 at 0.38 Å beneath it as cut", "3 Ni, with 3 Ti at 0.10 Å beneath it as cut"]}, "method": {"name": "r²SCAN on a slab", "program": "dft", "known_error": "In our r²SCAN tests on four faces of Fe and Ni, work functions were 0.25 to 1.0 eV too low, and Fe's mean surface energy matched measurement; other magnets' are untested."}, "notes": ["Those differ slightly, which adds to the error of any difference between the runs, and can by itself fail a check.", "The slab was started in the crystal's magnetic order, and no other was tried at the face.", "The surface stress is rough: in our test on one face of a metal, it went from 0.8 to 1.9 N/m with the mesh and the thickness.", "The moments are sizes, for each element's outermost atoms, however deep those lie. Each is within a sphere whose radius is about 0.4 of its atom's shortest bond, so a change in that bond at the face changes the value by that alone.", "The cut breaks 27.2 Ti–Ni (2.43 to 2.95 Å), 27.2 Ti–Ti (2.93 to 3.01 Å) and 5.4 Ti–O (2.10 Å) bonds per nm², for the two new faces together.", "The slab's two sides differ, so its energy and stress are their means, and any pair of numbers is in the order of the terminations.", "The slab is bare and stoichiometric. A learned potential (PET-OMat) chose its cut and starting positions, from which r²SCAN relaxed it, with its middle held. A reconstruction may have been missed, and no other thickness was tried.", "The remaining notes are on the crystal's structure and ground state.", "r²SCAN can give a metal moments that are too large, or that the real one lacks, and can choose the wrong order."], "structure": {"origin_choice": 2, "cell": {"a": 11.285}, "sites": [["Ti", "16c", 0, 0, 0], ["Ti", "48f", 0.4416, 0.125, 0.125], ["Ni", "32e", 0.207, 0.207, 0.207], ["O", "16d", 0.5, 0.5, 0.5]], "relaxed_in": "r²SCAN", "starting_structure": "a measured one from the Crystallography Open Database", "slab": {"atoms": 56, "thickness_A": 13.0, "surface_cell": {"a": 7.98, "b": 7.98, "gamma": 120.0}}}, "values": {"mean_surface_energy_J_per_m2": 2.31, "work_function_eV": [3.42, 4.33], "mean_tensile_surface_stress_averaged_over_directions_N_per_m": 2.4, "outer_atoms_move_out_from_slab_middle_A": [{"Ti": -0.2}, {"Ni": -0.1}], "moment_within_spheres_of_topmost_atoms_μB": [{"Ti": 0.26, "Ni": 0.31}, {"Ti": 0.67, "Ni": 0.11}], "their_moment_within_spheres_in_the_crystal_μB": [{"Ti": 0.46, "Ni": 0.42}, {"Ti": 0.46, "Ni": 0.42}]}, "ground_state": {"method": "r²SCAN", "program": "dft", "energy_above_hull_meV_per_atom": 0, "magnetic_order": "ferromagnetic"}, "run_times": {"this_property": ["The learned potential PET-OMat, first guess at the structure, which DFT may not use (28 atoms): 9 s on 4 vCPUs (AMD EPYC).", "The learned potential PET-OMat, screening and relaxations of candidate slabs, 3 runs (at most 96 atoms): from 72 s (1 face) to 2.2 min (4 faces) on 16 vCPUs (AMD EPYC), summing to 4.9 min.", "r²SCAN relaxation in a fixed cell, with its SCF unconverged (56 atoms, 25 k-points, spin-polarised, cell with vacuum, 2 steps): 53 min on 16 vCPUs (AMD EPYC).", "r²SCAN relaxation in a fixed cell (56 atoms, 25 k-points, spin-polarised, cell with vacuum, 7 steps): 3.6 h on 32 vCPUs (AMD EPYC).", "r²SCAN single point, 5 runs (spin-polarised): from 2.2 min (28 atoms, 490 k-points) to 5.1 min (84 atoms, 35 k-points, cell with vacuum) on 16 vCPUs (AMD EPYC), summing to 17 min.", "r²SCAN relaxation in a fixed cell, 2 runs (spin-polarised, cell with vacuum, 6 steps): 3.2 min (56 atoms, 25 k-points) and 6.5 min (84 atoms, 20 k-points) on 16 vCPUs (AMD EPYC).", "r²SCAN single point (56 atoms, 49 k-points, spin-polarised, cell with vacuum): 7.4 min on 16 vCPUs (AMD EPYC).", "Together these used 141 vCPU-hours.", "These runs were for 3 cuts of its faces together."]}}